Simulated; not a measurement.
{"formula": "Li2SnP2O7", "space_group": "P-1", "property": "orbital make-up of the electronic states", "method": {"name": "r²SCAN, with Löwdin's projections of the states", "program": "our DFT code", "known_error": "In our tests on 61 crystals, our DFT code and VASP agreed within 0.05 eV on a centre and 1 point on a share nine times in ten, but another choice of orbitals often changes a share by 10 to 60% of itself, and typically moves a centre by 0.1 eV, or by 0.3 for an early metal's d and 0.7 for a metal's p."}, "notes": ["Our DFT code projects the states on free atoms' orbitals, made orthogonal by Löwdin's method, and our own script averages over energy, so counts and shares are approximate.", "A shell's centre is the mean energy of the middle 80% of its filled states, over all its element's atoms, and its marks are the means around their 10% and 90% points. Its count includes its share of the bonds, so a formally empty shell has one too.", "What a shell has below the lowest energy that is counted, as in the 2s bands of N, O and F, is left out, so its count can be short.", "Energies are from the valence-band top, and states are counted down to −12 eV, or −17 for Sn 5s. A shell may have gaps between its marks, so its centre is a mean and needn't be a level. Weight in a distant band can pull a mark far out, and the centre too.", "The shares of the highest filled and the lowest empty state are means over any states that are degenerate with them. Those within 0.3 eV can differ, since a flatter band nearby can outweigh that state.", "The rest of the states lies in shells that aren't named, such as most elements' outer s, or in no orbital, as between the atoms. Most metals' empty p shells aren't projected on, so their neighbours' counts and shares take in part of that weight.", "These states are calculated without spin–orbit coupling, which would split Sn 5p.", "The remaining notes are on the crystal's structure and ground state.", "The gap in r²SCAN is typically 20 to 30% too narrow, by our tests."], "structure": {"cell": {"a": 5.139, "b": 7.525, "c": 8.542, "alpha": 114.03, "beta": 91.87, "gamma": 88.43}, "sites": [["Li", "2i", 0.1755, 0.1556, 0.0982], ["Li", "2i", 0.1915, 0.1346, 0.5011], ["Sn", "2i", 0.2637, 0.7279, 0.1887], ["P", "2i", 0.2862, 0.5597, 0.7874], ["P", "2i", 0.3177, 0.8832, 0.7011], ["O", "2i", -0.0032, 0.407, 0.1685], ["O", "2i", 0.1644, 0.9744, 0.8626], ["O", "2i", 0.1857, 0.8996, 0.5462], ["O", "2i", 0.3444, 0.651, 0.6524], ["O", "2i", 0.3649, 0.3428, 0.6974], ["O", "2i", 0.3962, 0.0511, 0.2777], ["O", "2i", 0.4708, 0.6593, 0.9431]], "relaxed_in": "r²SCAN", "starting_structure": "a calculated one from the Materials Project"}, "values": {"filled_shells": {"Sn 5s": {"electrons_per_atom": 1.8, "centre_eV": -3.16, "lower_mark_eV": -7.5, "upper_mark_eV": -0.1}, "Sn 5p": {"electrons_per_atom": 1.0, "centre_eV": -3.73, "lower_mark_eV": -6.8, "upper_mark_eV": -0.3}, "P 3p": {"electrons_per_atom": 1.1, "centre_eV": -5.94, "lower_mark_eV": -9.0, "upper_mark_eV": -3.4}, "O 2p": {"electrons_per_atom": 5.1, "centre_eV": -3.62, "lower_mark_eV": -7.1, "upper_mark_eV": -1.5}}, "shares_within_0.3_eV_of_the_valence_band_top_percent": {"O 2p": 47, "Sn 5s": 39, "Sn 5p": 7, "P 3p": 1, "the rest": 5}, "shares_within_0.3_eV_of_the_conduction_band_bottom_percent": {"Sn 5p": 64, "O 2p": 6, "P 3p": 2, "Sn 5s": 1, "the rest": 27}, "shares_of_the_highest_filled_state_percent": {"O 2p": 49, "Sn 5s": 37, "Sn 5p": 8, "P 3p": 1, "the rest": 5}, "shares_of_the_lowest_empty_state_percent": {"Sn 5p": 61, "O 2p": 5, "P 3p": 1, "the rest": 33}}, "ground_state": {"method": "r²SCAN", "program": "our DFT code", "energy_above_hull_meV_per_atom": 29, "magnetic_order": "none"}, "notes_on_the_results": {"notes": ["The remaining notes are on the crystal's structure and ground state.", "Another structure of this formula, one from the Materials Project in space group C2/c, lies 10 meV per atom below the crystal."]}, "run_times": {"this_property": ["Our DFT code, r²SCAN single point with density of states (24 atoms, 80 k-points, 616-point k-mesh for the density of states): 58 s on 16 vCPUs (Intel Xeon)."]}}